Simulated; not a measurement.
{"formula": "ScPt2Zn3", "space_group": "P6/mmm", "property": "relaxed structure and formation energy", "method": {"name": "r²SCAN", "program": "our DFT code", "known_error": "On alloys and other crystals with few anions or none in our tests, it missed measured formation enthalpies by 0.05 eV per atom and volumes by 1.5% on average. Its competing phases and elements may have used any of our builds. Put on one zero, their energies agreed within 0.13 meV per atom in nine of ten, but about one magnetic run in fifty ended in another state."}, "notes": ["A learned potential took the relaxation's first steps, and DFT finished it. No distortion of lower symmetry was looked for, except any that an order of spins or orbitals brings, so the crystal may be unstable against one.", "The values with spin–orbit coupling rest on a further run, with no atom moved. All the others leave it out. In our tests on six compounds, our DFT code and VASP differed by 0.01 eV per atom on average in the coupling's effect on the formation energy.", "The hull is built from a list of measured and predicted phases of these elements, in the same method. Most of those were relaxed by a learned potential and then loosely by DFT, which in a few left the potential's cell as it was.", "In our tests the cohesive energies of 22 transition metals missed by 0.4 eV per atom on average, and a compound carries its elements' errors in proportion.", "The states at the Fermi level are averaged over about 0.1 eV.", "The formation energy is relative to hcp Sc (ferromagnetic in r²SCAN, unlike the real metal; the moments lower that metal by about 40 meV per Sc atom), fcc Pt and hcp Zn.", "Our list of phases has no other structure of this formula, so none was compared."], "structure": {"cell": {"a": 5.105, "c": 4.283}, "sites": [["Sc", "1a", 0, 0, 0], ["Pt", "2c", "1/3", "2/3", 0], ["Zn", "3g", 0.5, 0, 0.5]], "relaxed_in": "r²SCAN", "before_relaxation": {"source": "a calculated one from the Alexandria database", "space_group": "P6/mmm", "cell": {"a": 5.14, "c": 4.352}, "sites": [["Sc", "1a", 0, 0, 0], ["Pt", "2c", "1/3", "2/3", 0], ["Zn", "3g", 0.5, 0, 0.5]]}}, "values": {"formation_energy_eV_per_atom": -0.725, "energy_above_hull_meV_per_atom": 42, "cohesive_energy_eV_per_atom": 4.03, "band_gap_eV": 0.0, "states_at_fermi_level_per_eV_per_atom": 0.52, "unenhanced_sommerfeld_coefficient_mJ_per_K2_per_mol_of_atoms": 1.23, "density_g_per_cm3": 10.85, "volume_Å3_per_atom": 16.11, "magnetic_order": "none", "formation_energy_with_spin_orbit_eV_per_atom": -0.709, "band_gap_with_spin_orbit_eV": 0.0, "states_at_fermi_level_with_spin_orbit_per_eV_per_atom": 0.52, "dimensions_of_bonding": 3, "is_polar": false, "nearest_neighbours_Å": {"Zn–Zn": 2.55, "Pt–Zn": 2.6, "Sc–Pt": 2.95}, "neighbours": {"Sc": "6 Pt at 2.95 Å and 12 Zn at 3.33 Å", "Pt": "6 Zn at 2.60 Å, 3 Sc at 2.95 Å and 3 Pt at 2.95 Å", "Zn": "4 Zn at 2.55 Å, 4 Pt at 2.60 Å and 4 Sc at 3.33 Å [distorted icosahedron]"}, "lowest_mixture_of_other_formulas": [{"formula": "PtZn3", "space_group": "I4/mmm", "share_of_atoms": 0.444, "formation_energy_eV_per_atom": -0.441, "structure_is_from": "the Materials Project"}, {"formula": "ScPtZn", "space_group": "Cmcm", "share_of_atoms": 0.333, "formation_energy_eV_per_atom": -1.015, "structure_is_from": "the Materials Project"}, {"formula": "ScPt2Zn", "space_group": "I4/mmm", "share_of_atoms": 0.222, "formation_energy_eV_per_atom": -1.048, "structure_is_from": "OQMD"}], "energy_above_that_mixture_meV_per_atom": 42}, "notes_on_the_results": {"notes": ["No lower state came from starting with parallel or opposed spins. The first, coarse run had moments, which died in the relaxation."]}, "run_times": {"relaxation_and_ground_state": ["The learned potential PET-MAD, first guess at the structure, which DFT may not use (6 atoms): 16 s on 4 vCPUs (AMD EPYC).", "Our DFT code, r²SCAN single point, 10 runs: from 5 s (6 atoms, 392 k-points, light settings) to 36 s (12 atoms, 192 k-points, spin-polarised, light settings) on 4 vCPUs (AMD EPYC), summing to 2.1 min.", "Our DFT code, r²SCAN relaxation, 2 runs (6 atoms, 441 k-points, spin-polarised, 5 steps): 22 to 30 s each on 4 vCPUs (AMD EPYC).", "Our DFT code, r²SCAN relaxation (6 atoms, 1,200 k-points, 4 steps): 9 s on 16 vCPUs (AMD EPYC).", "Our DFT code, r²SCAN single point with band energies (6 atoms, 576 k-points, bands at 192 k-points): 10 s on 4 vCPUs (AMD EPYC).", "Our DFT code, r²SCAN single point with density of states (6 atoms, 252 k-points, 2,016-point k-mesh for the density of states): 9 s on 4 vCPUs (AMD EPYC).", "Our DFT code, r²SCAN+SOC single point with density of states (6 atoms, 252 k-points, 2,016-point k-mesh for the density of states): 12 s on 16 vCPUs (AMD EPYC).", "Together these used 20 vCPU-minutes."]}}